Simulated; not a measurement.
{"formula": "TlAlMo2O8", "space_group": "P-3m1", "property": "orbital make-up of the electronic states", "method": {"name": "r²SCAN, with Löwdin's projections of the states", "program": "our DFT code", "known_error": "In our tests on 61 crystals, our DFT code and VASP agreed within 0.05 eV on a centre and 1 point on a share nine times in ten, but another choice of orbitals often changes a share by 10 to 60% of itself, and typically moves a centre by 0.1 eV, or by 0.3 for an early metal's d and 0.7 for a metal's p."}, "notes": ["Our DFT code projects the states on free atoms' orbitals, made orthogonal by Löwdin's method, and our own script averages over energy, so counts and shares are approximate.", "A shell's centre is the mean energy of the middle 80% of its filled states, over all its element's atoms, and its marks are the means around their 10% and 90% points. Its count includes its share of the bonds, so a formally empty shell has one too.", "What a shell has below the lowest energy that is counted, as in the 2s bands of N, O and F, is left out, so its count can be short.", "Energies are from the valence-band top, and states are counted down to −12 eV, or −17 for Tl 6s. A shell may have gaps between its marks, so its centre is a mean and needn't be a level. Weight in a distant band can pull a mark far out, and the centre too.", "The shares of the highest filled and the lowest empty state are means over any states that are degenerate with them. Those within 0.3 eV can differ, since a flatter band nearby can outweigh that state.", "The rest of the states lies in shells that aren't named, such as most elements' outer s, or in no orbital, as between the atoms. Most metals' empty p shells aren't projected on, so their neighbours' counts and shares take in part of that weight.", "These states are calculated without spin–orbit coupling, which would split Tl 6p.", "The remaining notes are on the crystal's structure and ground state.", "In a wide-gap oxide of Ti, V, Nb, Ta, Mo or W, the gap in r²SCAN is typically 0 to 15% below the measured edge of absorption, by our tests."], "structure": {"cell": {"a": 5.566, "c": 7.362}, "sites": [["Tl", "1a", 0, 0, 0], ["Al", "1b", 0, 0, 0.5], ["Mo", "2d", "1/3", "2/3", 0.2738], ["O", "2d", "1/3", "2/3", 0.0397], ["O", "6i", 0.1582, 0.8418, 0.3491]], "relaxed_in": "r²SCAN", "starting_structure": "a calculated one from the Materials Project"}, "values": {"filled_shells": {"Tl 6s": {"electrons_per_atom": 1.9, "centre_eV": -1.67, "lower_mark_eV": -4.4, "upper_mark_eV": -0.2}, "Tl 6p": {"electrons_per_atom": 0.4, "centre_eV": -2.42, "lower_mark_eV": -4.1, "upper_mark_eV": -0.8}, "Al 3p": {"electrons_per_atom": 0.6, "centre_eV": -4.41, "lower_mark_eV": -5.1, "upper_mark_eV": -2.0}, "Mo 4d": {"electrons_per_atom": 3.4, "centre_eV": -3.72, "lower_mark_eV": -5.0, "upper_mark_eV": -2.2}, "O 2p": {"electrons_per_atom": 4.8, "centre_eV": -2.07, "lower_mark_eV": -4.6, "upper_mark_eV": -0.3}}, "shares_within_0.3_eV_of_the_valence_band_top_percent": {"O 2p": 87, "Tl 6s": 10, "Mo 4d": 1, "the rest": 2}, "shares_within_0.3_eV_of_the_conduction_band_bottom_percent": {"Mo 4d": 56, "O 2p": 34, "Tl 6p": 4, "Al 3p": 1, "the rest": 5}, "shares_of_the_highest_filled_state_percent": {"O 2p": 99, "the rest": 1}, "shares_of_the_lowest_empty_state_percent": {"Mo 4d": 57, "O 2p": 33, "Tl 6p": 5, "the rest": 5}}, "ground_state": {"method": "r²SCAN", "program": "our DFT code", "energy_above_hull_meV_per_atom": 0, "magnetic_order": "none"}, "run_times": {"this_property": ["Our DFT code, r²SCAN single point with density of states (12 atoms, 100 k-points, 1,152-point k-mesh for the density of states): 9 s on 16 vCPUs (AMD EPYC)."]}}